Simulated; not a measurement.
{"formula": "AgC4N3", "space_group": "Ima2", "property": "infrared spectrum", "method": {"name": "r²SCAN+rVV10, from the harmonic vibrations at Γ and the Born charges, with the response to a field in r²SCAN", "program": "dft", "known_error": "In our tests of r²SCAN on 200 measured infrared and Raman lines of 41 crystals, half of the frequencies were within 1.6% and nine in ten within 7%, soft ones worst, but no intensity was compared with a measurement."}, "notes": ["By symmetry, the optical modes are 10A2, seen in Raman spectra alone; and 13A1 + 9B1 + 13B2, seen in both Raman and infrared spectra.", "Only a few kinds of bond are examined in naming a mode's motion, so it may also stretch others.", "The lines are at their harmonic, transverse frequencies. Stability away from Γ wasn't calculated. Intensities are areas, averaged over directions and for a mole of the formula as it's written. A relative one has the largest as 100, and is null where symmetry forbids the line. Brackets give the direction of the field that is absorbed. Only the main shares of the kinetic energy are given.", "The remaining notes are on the crystal's structure and ground state.", "The gap in r²SCAN+rVV10 is typically 20 to 30% too narrow, by our tests."], "caution": "Some of these results are doubtful; see the notes after them.", "structure": {"cell": {"a": 7.872, "b": 9.461, "c": 6.375}, "sites": [["Ag", "4b", 0.25, 0.1395, 0], ["C", "4b", 0.25, 0.5525, 0.0734], ["C", "4b", 0.25, 0.6247, 0.8824], ["C", "8c", 0.0955, 0.6599, 0.789], ["N", "4b", 0.25, 0.0053, 0.7337], ["N", "8c", 0.0355, 0.1892, 0.2169]], "relaxed_in": "r²SCAN+rVV10", "starting_structure": "a calculated one from the Materials Project"}, "values": {"infrared_active_lines": 35, "strongest_line_cm-1": 2228, "its_intensity_km_per_mol": 1019, "total_intensity_km_per_mol": 2025, "highest_polar_longitudinal_frequency_cm-1": 2299, "lines": [{"frequency_cm-1": 41, "symmetry": "A1 (∥ c)", "relative_intensity": 0, "raman_active": true, "kinetic_energy": "Ag 93%"}, {"frequency_cm-1": 44, "symmetry": "A2", "relative_intensity": null, "raman_active": true, "kinetic_energy": "Ag 76%"}, {"frequency_cm-1": 46, "symmetry": "B1 (∥ a)", "relative_intensity": 0, "raman_active": true, "kinetic_energy": "N 76%, C 20%", "motion": "turns C₄N₃ groups"}, {"frequency_cm-1": 53, "symmetry": "B2 (∥ b)", "relative_intensity": 1, "raman_active": true, "kinetic_energy": "Ag 67%, C 18%, N 15%"}, {"frequency_cm-1": 67, "symmetry": "A2", "relative_intensity": null, "raman_active": true, "kinetic_energy": "N 65%, C 25%", "motion": "turns C₄N₃ groups"}, {"frequency_cm-1": 91, "symmetry": "A1 (∥ c)", "relative_intensity": 1, "raman_active": true, "kinetic_energy": "N 54%, C 32%", "motion": "shifts C₄N₃ groups"}, {"frequency_cm-1": 91, "symmetry": "B1 (∥ a)", "relative_intensity": 2, "raman_active": true, "kinetic_energy": "N 51%, Ag 25%, C 24%"}, {"frequency_cm-1": 97, "symmetry": "B2 (∥ b)", "relative_intensity": 0, "raman_active": true, "kinetic_energy": "N 63%, C 30%", "motion": "turns C₄N₃ groups"}, {"frequency_cm-1": 115, "symmetry": "A1 (∥ c)", "relative_intensity": 1, "raman_active": true, "kinetic_energy": "N 74%, C 19%"}, {"frequency_cm-1": 117, "symmetry": "A2", "relative_intensity": null, "raman_active": true, "kinetic_energy": "N 66%, C 28%", "motion": "turns C₄N₃ groups"}, {"frequency_cm-1": 138, "symmetry": "B1 (∥ a)", "relative_intensity": 2, "raman_active": true, "kinetic_energy": "N 75%"}, {"frequency_cm-1": 139, "symmetry": "B2 (∥ b)", "relative_intensity": 0, "raman_active": true, "kinetic_energy": "Ag 44%, C 40%, N 17%"}, {"frequency_cm-1": 159, "symmetry": "A1 (∥ c)", "relative_intensity": 0, "raman_active": true, "kinetic_energy": "N 57%, C 36%", "motion": "shifts C₄N₃ groups"}, {"frequency_cm-1": 179, "symmetry": "B2 (∥ b)", "relative_intensity": 0, "raman_active": true, "kinetic_energy": "N 90%", "motion": "bends C₄N₃ groups"}, {"frequency_cm-1": 181, "symmetry": "A2", "relative_intensity": null, "raman_active": true, "kinetic_energy": "N 90%", "motion": "bends C₄N₃ groups"}, {"frequency_cm-1": 185, "symmetry": "A1 (∥ c)", "relative_intensity": 0, "raman_active": true, "kinetic_energy": "C 51%, N 48%", "motion": "bends C₄N₃ groups"}, {"frequency_cm-1": 195, "symmetry": "B2 (∥ b)", "relative_intensity": 2, "raman_active": true, "kinetic_energy": "C 43%, N 32%, Ag 24%"}, {"frequency_cm-1": 222, "symmetry": "A2", "relative_intensity": null, "raman_active": true, "kinetic_energy": "N 54%, C 39%"}, {"frequency_cm-1": 226, "symmetry": "B1 (∥ a)", "relative_intensity": 0, "raman_active": true, "kinetic_energy": "N 64%, C 31%", "motion": "bends C₄N₃ groups"}, {"frequency_cm-1": 249, "symmetry": "B2 (∥ b)", "relative_intensity": 1, "raman_active": true, "kinetic_energy": "N 59%, C 41%", "motion": "bends C₄N₃ groups"}, {"frequency_cm-1": 269, "symmetry": "A1 (∥ c)", "relative_intensity": 0, "raman_active": true, "kinetic_energy": "C 40%, N 38%, Ag 23%"}, {"frequency_cm-1": 398, "symmetry": "B1 (∥ a)", "relative_intensity": 0, "raman_active": true, "kinetic_energy": "C 79%, N 21%", "motion": "bends C₄N₃ groups"}, {"frequency_cm-1": 401, "symmetry": "A2", "relative_intensity": null, "raman_active": true, "kinetic_energy": "C 76%, N 24%", "motion": "bends C₄N₃ groups"}, {"frequency_cm-1": 462, "symmetry": "A1 (∥ c)", "relative_intensity": 0, "raman_active": true, "kinetic_energy": "C 78%, N 22%", "motion": "bends C₄N₃ groups"}, {"frequency_cm-1": 469, "symmetry": "B2 (∥ b)", "relative_intensity": 0, "raman_active": true, "kinetic_energy": "C 79%, N 21%", "motion": "bends C₄N₃ groups"}, {"frequency_cm-1": 475, "symmetry": "B1 (∥ a)", "relative_intensity": 0, "raman_active": true, "kinetic_energy": "C 78%, N 22%", "motion": "bends C₄N₃ groups"}, {"frequency_cm-1": 478, "symmetry": "A2", "relative_intensity": null, "raman_active": true, "kinetic_energy": "C 78%, N 22%", "motion": "bends C₄N₃ groups"}, {"frequency_cm-1": 567, "symmetry": "B2 (∥ b)", "relative_intensity": 3, "raman_active": true, "kinetic_energy": "C 92%", "motion": "bends C₄N₃ groups"}, {"frequency_cm-1": 569, "symmetry": "A1 (∥ c)", "relative_intensity": 0, "raman_active": true, "kinetic_energy": "C 91%", "motion": "bends C₄N₃ groups"}, {"frequency_cm-1": 616, "symmetry": "B1 (∥ a)", "relative_intensity": 0, "raman_active": true, "kinetic_energy": "C 85%", "motion": "bends C₄N₃ groups"}, {"frequency_cm-1": 621, "symmetry": "A2", "relative_intensity": null, "raman_active": true, "kinetic_energy": "C 85%", "motion": "bends C₄N₃ groups"}, {"frequency_cm-1": 624, "symmetry": "B2 (∥ b)", "relative_intensity": 0, "raman_active": true, "kinetic_energy": "C 82%, N 18%", "motion": "bends C₄N₃ groups"}, {"frequency_cm-1": 627, "symmetry": "A1 (∥ c)", "relative_intensity": 0, "raman_active": true, "kinetic_energy": "C 82%, N 18%", "motion": "bends C₄N₃ groups"}, {"frequency_cm-1": 712, "symmetry": "A1 (∥ c)", "relative_intensity": 0, "raman_active": true, "kinetic_energy": "N 63%, C 37%", "motion": "stretches C–C symmetrically"}, {"frequency_cm-1": 716, "symmetry": "B2 (∥ b)", "relative_intensity": 0, "raman_active": true, "kinetic_energy": "N 62%, C 37%", "motion": "stretches C–C symmetrically"}, {"frequency_cm-1": 1272, "symmetry": "B2 (∥ b)", "relative_intensity": 1, "raman_active": true, "kinetic_energy": "C 80%, N 20%", "motion": "stretches C–C antisymmetrically"}, {"frequency_cm-1": 1272, "symmetry": "A1 (∥ c)", "relative_intensity": 4, "raman_active": true, "kinetic_energy": "C 80%, N 20%", "motion": "stretches C–C antisymmetrically"}, {"frequency_cm-1": 1280, "symmetry": "B1 (∥ a)", "relative_intensity": 5, "raman_active": true, "kinetic_energy": "C 80%, N 20%", "motion": "stretches C–C antisymmetrically"}, {"frequency_cm-1": 1280, "symmetry": "A2", "relative_intensity": null, "raman_active": true, "kinetic_energy": "C 80%, N 20%", "motion": "stretches C–C antisymmetrically"}, {"frequency_cm-1": 2223, "symmetry": "A2", "relative_intensity": null, "raman_active": true, "kinetic_energy": "C 65%, N 35%", "motion": "stretches C–N"}, {"frequency_cm-1": 2228, "symmetry": "B1 (∥ a)", "relative_intensity": 100, "raman_active": true, "kinetic_energy": "C 64%, N 36%", "motion": "stretches C–N"}, {"frequency_cm-1": 2237, "symmetry": "A1 (∥ c)", "relative_intensity": 51, "raman_active": true, "kinetic_energy": "C 64%, N 36%", "motion": "stretches C–N"}, {"frequency_cm-1": 2242, "symmetry": "B2 (∥ b)", "relative_intensity": 19, "raman_active": true, "kinetic_energy": "C 64%, N 36%", "motion": "stretches C–N"}, {"frequency_cm-1": 2298, "symmetry": "A1 (∥ c)", "relative_intensity": 2, "raman_active": true, "kinetic_energy": "C 63%, N 37%", "motion": "stretches C–N"}, {"frequency_cm-1": 2299, "symmetry": "B2 (∥ b)", "relative_intensity": 0, "raman_active": true, "kinetic_energy": "C 63%, N 37%", "motion": "stretches C–N"}]}, "ground_state": {"method": "r²SCAN+rVV10", "program": "dft", "energy_above_hull_meV_per_atom": 525, "magnetic_order": "none"}, "notes_on_the_results": {"notes": ["The Born charges, as means over directions and each element's atoms, are 1.08 for Ag, 0.34 for C and −0.82 for N. A line's dipole needn't follow from the mean Born charges, since their principal values run from −1.32 to 2.31 for C and from −1.59 to −0.45 for N.", "The stiffness against its softest strain is too small, or too uncertain, to tell whether the structure is mechanically stable."]}, "run_times": {"this_property": ["r²SCAN+rVV10 finite-difference Γ-point phonons with their ground state (16 atoms, 45 k-points): 93 s on 16 vCPUs (Intel Xeon).", "r²SCAN DFPT permittivity and Born charges with their ground state (16 atoms, 45 k-points, further k-points of its own for the field's response): 31 s on 4 vCPUs (Intel Xeon 6975P-C).", "Together these used 27 vCPU-minutes."]}}